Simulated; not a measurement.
{"formula": "Ag3FeO4", "space_group": "I-42m", "property": "band gap", "method": {"name": "HSE06, without phonons or spin–orbit coupling", "program": "dft", "known_error": "In our tests HSE06 and r²SCAN disagreed on which magnets are half-metals, as on Co₂MnSi and Co₂FeSi, and we have no test of one spin's gap against measurement."}, "notes": ["HSE06 exaggerates a metal's splitting of the spins, and can make a half-metal of one that really has no such gap, or no moments.", "The calculation keeps the crystal's symmetry, so it could miss a gap that needs orbitals or charges to order, or atoms to pair.", "The remaining notes are on the crystal's structure and ground state.", "r²SCAN+U can choose the wrong magnetic order, or give one to a crystal that really has none."], "caution": "The crystal's structure or ground state is in some doubt; see the notes after the results.", "values": {"band_gap_eV": 0.0, "gap_of_one_spin_eV": 2.13, "sizes_of_the_largest_moments_within_atomic_spheres_μB": {"Fe": 3.48, "Ag": 0.28, "O": 0.1}}, "structure": {"cell": {"a": 4.959, "c": 9.555}, "sites": [["Ag", "2a", 0, 0, 0], ["Ag", "4d", 0, 0.5, 0.25], ["Fe", "2b", 0, 0, 0.5], ["O", "8i", 0.2171, 0.2171, 0.3943]], "relaxed_in": "r²SCAN+U (U = 2.5 eV on Fe)", "starting_structure": "a calculated one from the Alexandria database"}, "ground_state": {"method": "r²SCAN+U", "program": "dft", "energy_above_hull_meV_per_atom": 211, "band_gap_eV": 0.0, "magnetic_order": "ferromagnetic"}, "notes_on_the_results": {"notes": ["It is a half-metal in HSE06: the minority spin has a gap of 2.13 eV, with the Fermi level about 0.6 eV above the gap's lower edge.", "In r²SCAN+U it is a half-metal too.", "The remaining notes are on the crystal's structure and ground state.", "The Fe ions lie on a symmetry axis and, by a rough count from the net moment, may have their d level partly filled. Uniform strains that split it led to no clearly lower state, but no run started from a Jahn–Teller distortion that alternates from ion to ion. So r²SCAN+U could have missed a gap that needs such a distortion, or an order of the orbitals or charges.", "The crystal comes out as a metal with its U, which suits insulators: a U favours moments, and an order of charges or orbitals that would open a gap can be missed."]}, "run_times": {"this_property": ["HSE06 single point with band energies, 2 runs (8 atoms, 147 k-points, bands at 9 k-points, spin-polarised): 54 to 79 s each on 16 vCPUs (AMD EPYC).", "PBEsol+U single point, 2 runs (8 atoms, 3×3×3 k-mesh, spin-polarised): 7 to 8 s each on 4 vCPUs (AMD EPYC).", "PBEsol+U search for the lowest filling of the orbitals (8 atoms, 3×3×3 k-mesh, spin-polarised, light settings): 22 s on 4 vCPUs (AMD EPYC).", "Together these used 38 vCPU-minutes."]}}